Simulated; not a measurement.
{"formula": "CuTaS3", "space_group": "P2_1/m", "property": "band gap", "method": {"name": "HSE06, without phonons or spin–orbit coupling, but for the values that name the coupling", "program": "dft", "known_error": "In our tests on nine compounds of Cu with an early transition metal, HSE06 was usually too wide, by 0.3 eV on average, and in two such oxides of Ag it was within 0.25."}, "notes": ["HSE06's band edges were sought on its k-mesh, at points where the ground state's bands lie at or near their edges, and where its own levels pointed to a narrower gap. So a place that symmetry doesn't fix is usually taken from those bands, and is only rough.", "The change that spin–orbit coupling makes to the gap is from HSE06 made self-consistent with it.", "Coordinates of k are in the reciprocal axes of the conventional cell."], "caution": "The crystal's structure or ground state is in some doubt; see the notes after the results.", "structure": {"cell": {"a": 5.95, "b": 3.463, "c": 9.872, "beta": 81.16}, "sites": [["Cu", "2e", 0.1353, 0.25, 0.249], ["Ta", "2e", 0.5117, 0.25, 0.6928], ["S", "2e", 0.2744, 0.25, 0.4531], ["S", "2e", 0.7664, 0.25, 0.232], ["S", "2e", 0.6952, 0.25, 0.8771]], "relaxed_in": "r²SCAN+rVV10", "starting_structure": "a calculated one from the Alexandria database"}, "values": {"band_gap_eV": 0.84, "gap_type": "indirect", "valence_top_at": "near k = (0, 0.11, 0.5)", "conduction_bottom_at": "zone-boundary point k = (0.5, 0, 0)", "least_direct_gap_eV": 0.99, "least_direct_gap_at": "zone-boundary point k = (0.5, 0, 0.5)", "band_gap_with_spin_orbit_eV": 0.85, "least_direct_gap_with_spin_orbit_eV": 0.99}, "measured": ["Measured on TaCuS3 (Pnma): band gap 1.24 eV (photoluminescence).", "Measured on TaCuS3 (Pnma): optical gap 1.0 eV (roughly, at an unstated temperature, by diffuse reflectance, on a powder)."], "ground_state": {"method": "r²SCAN+rVV10", "program": "dft", "energy_above_hull_meV_per_atom": 59, "band_gap_eV": 0.33, "band_gap_with_spin_orbit_eV": 0.34, "magnetic_order": "none"}, "notes_on_the_results": {"notes": ["The remaining notes are on the crystal's structure and ground state.", "The crystal's relaxation moved far from the starting structure.", "The crystal lies 59 meV per atom above another structure of this formula, a measured one (COD 1539850) in space group Pnma."]}, "run_times": {"this_property": ["HSE06 single point with band energies, 2 runs (10 atoms): 8 s (18 k-points, bands at 4 k-points) and 20 s (80 k-points, bands at 5 k-points) on 16 vCPUs (AMD EPYC).", "HSE06 single point (10 atoms, 80 k-points): 15 s on 16 vCPUs (AMD EPYC).", "HSE06+SOC single point with band energies (10 atoms, 18 k-points, bands at 4 k-points): 58 s on 16 vCPUs (AMD EPYC).", "Together these used 27 vCPU-minutes."]}}